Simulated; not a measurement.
{"series": "Ions by the loss of Cl from NbF₃₋ₙClₙ, in the gas", "what_changes": "the number of F ligands that Cl replaces, n", "about": "These values are gathered from the members' own records, and the series may have further members that aren't given here. A pair of members is compared in the methods that have both. The methods disagree on it if two put it in opposite orders, each by more than any stated margin, and it's otherwise too close to tell if one is within that margin. Signs are counted likewise. A percentage is null where the mean size is within the margin. Agreement between methods doesn't show that they're right.", "quantities": [{"quantity": "the threshold at 0 K of dissociative attachment, with the electron on what is lost, in eV", "methods_and_checks": ["A threshold is the least energy that an electron has to bring for the parts at rest, with no barrier or resonance calculated, and a negative one means that the step gives out energy. Single points in PySCF, in a triple-zeta basis with diffuse functions (quadruple zeta for CCSD(T)), on ωB97X-D3(BJ) structures, with a shared spin–orbit shift and, unless the value is vertical, zero-point energy. A member may never have been made. Each ion has the lowest form that any start reached. Other isomers weren't searched for, and may lie lower. Thresholds of attachment aren't checked against measurements."], "members": [{"member": "e⁻ + NbF2Cl → NbF2 + Cl⁻", "ωB97M-V": 0.84, "PBE0-D3(BJ)": 0.85, "r²SCAN-D4": 0.86, "B2GP-PLYP-D3(BJ)": 0.87, "CCSD(T)": 0.81}, {"member": "e⁻ + NbFCl2 → NbFCl + Cl⁻", "ωB97M-V": 0.85, "PBE0-D3(BJ)": 0.87, "r²SCAN-D4": 0.89, "B2GP-PLYP-D3(BJ)": 0.9, "CCSD(T)": 0.83}, {"member": "e⁻ + NbCl3 → NbCl2 + Cl⁻", "ωB97M-V": 0.73, "PBE0-D3(BJ)": 0.77, "r²SCAN-D4": 0.82, "B2GP-PLYP-D3(BJ)": 0.8, "CCSD(T)": 0.73}], "agreement": {"margin": 0.05, "all methods": {"on_each_member's_sign": {"agree": 3, "disagree": 0}, "on_each_pair's_order": {"agree": 1, "disagree": 0, "too_close_to_tell": 2}}, "PBE0-D3(BJ) against ωB97M-V": {"on_each_member's_sign": {"agree": 3, "disagree": 0}, "on_each_pair's_order": {"agree": 2, "disagree": 0, "too_close_to_tell": 1}, "mean_difference": 0.0233, "mean_absolute_difference_as_percent_of_the_mean_size": 2.9, "mean_absolute_difference_in_changes_between_members_as_percent_of_their_mean_size": 25.0}, "r²SCAN-D4 against ωB97M-V": {"on_each_member's_sign": {"agree": 3, "disagree": 0}, "on_each_pair's_order": {"agree": 1, "disagree": 0, "too_close_to_tell": 2}, "mean_difference": 0.05, "mean_absolute_difference_as_percent_of_the_mean_size": 6.2, "mean_absolute_difference_in_changes_between_members_as_percent_of_their_mean_size": 58.3}, "B2GP-PLYP-D3(BJ) against ωB97M-V": {"on_each_member's_sign": {"agree": 3, "disagree": 0}, "on_each_pair's_order": {"agree": 2, "disagree": 0, "too_close_to_tell": 1}, "mean_difference": 0.05, "mean_absolute_difference_as_percent_of_the_mean_size": 6.2, "mean_absolute_difference_in_changes_between_members_as_percent_of_their_mean_size": 33.3}, "CCSD(T) against ωB97M-V": {"on_each_member's_sign": {"agree": 3, "disagree": 0}, "on_each_pair's_order": {"agree": 2, "disagree": 0, "too_close_to_tell": 1}, "mean_difference": -0.0167, "mean_absolute_difference_as_percent_of_the_mean_size": 2.1, "mean_absolute_difference_in_changes_between_members_as_percent_of_their_mean_size": 25.0}}}, {"quantity": "the threshold at 0 K of dissociative ionisation, in eV", "methods_and_checks": ["A threshold is the least energy that an electron has to bring for the parts at rest, with no barrier or resonance calculated, and a negative one means that the step gives out energy. Single points in PySCF, in a triple-zeta basis with diffuse functions (quadruple zeta for CCSD(T)), on ωB97X-D3(BJ) structures, with a shared spin–orbit shift and, unless the value is vertical, zero-point energy. A member may never have been made. Each ion has the lowest form that any start reached. Other isomers weren't searched for, and may lie lower. The check that follows covers only the members that are marked as within it. On 16 measured thresholds of dissociative ionisation (of halomethanes, three hydrides and three carbonyls), ωB97M-V is off by a mean of 0.25 eV (2.1%), which passes the limit of 3% that was set beforehand, as do its trends."], "members": [{"member": "e⁻ + NbF2Cl → NbF2⁺ + Cl + 2 e⁻", "ωB97M-V": 12.35, "PBE0-D3(BJ)": 12.48, "r²SCAN-D4": 12.72, "B2GP-PLYP-D3(BJ)": 12.46, "CCSD(T)": 12.5}, {"member": "e⁻ + NbFCl2 → NbFCl⁺ + Cl + 2 e⁻", "ωB97M-V": 12.41, "PBE0-D3(BJ)": 12.49, "r²SCAN-D4": 12.63, "B2GP-PLYP-D3(BJ)": 12.49, "CCSD(T)": 12.53}, {"member": "e⁻ + NbCl3 → NbCl2⁺ + Cl + 2 e⁻", "ωB97M-V": 12.34, "PBE0-D3(BJ)": 12.34, "r²SCAN-D4": 12.39, "B2GP-PLYP-D3(BJ)": 12.34, "CCSD(T)": 12.38}], "agreement": {"margin": 0.05, "all methods": {"on_each_member's_sign": {"agree": 3, "disagree": 0}, "on_each_pair's_order": {"agree": 1, "disagree": 1, "too_close_to_tell": 1}}, "PBE0-D3(BJ) against ωB97M-V": {"on_each_member's_sign": {"agree": 3, "disagree": 0}, "on_each_pair's_order": {"agree": 1, "disagree": 0, "too_close_to_tell": 2}, "mean_difference": 0.07, "mean_absolute_difference_as_percent_of_the_mean_size": 0.6, "mean_absolute_difference_in_changes_between_members_as_percent_of_their_mean_size": null}, "r²SCAN-D4 against ωB97M-V": {"on_each_member's_sign": {"agree": 3, "disagree": 0}, "on_each_pair's_order": {"agree": 1, "disagree": 1, "too_close_to_tell": 1}, "mean_difference": 0.213, "mean_absolute_difference_as_percent_of_the_mean_size": 1.7, "mean_absolute_difference_in_changes_between_members_as_percent_of_their_mean_size": null}, "B2GP-PLYP-D3(BJ) against ωB97M-V": {"on_each_member's_sign": {"agree": 3, "disagree": 0}, "on_each_pair's_order": {"agree": 1, "disagree": 0, "too_close_to_tell": 2}, "mean_difference": 0.0633, "mean_absolute_difference_as_percent_of_the_mean_size": 0.5, "mean_absolute_difference_in_changes_between_members_as_percent_of_their_mean_size": null}, "CCSD(T) against ωB97M-V": {"on_each_member's_sign": {"agree": 3, "disagree": 0}, "on_each_pair's_order": {"agree": 1, "disagree": 0, "too_close_to_tell": 2}, "mean_difference": 0.103, "mean_absolute_difference_as_percent_of_the_mean_size": 0.8, "mean_absolute_difference_in_changes_between_members_as_percent_of_their_mean_size": null}}}, {"quantity": "the threshold at 0 K of dissociative attachment, with the electron on what remains, in eV", "methods_and_checks": ["A threshold is the least energy that an electron has to bring for the parts at rest, with no barrier or resonance calculated, and a negative one means that the step gives out energy. Single points in PySCF, in a triple-zeta basis with diffuse functions (quadruple zeta for CCSD(T)), on ωB97X-D3(BJ) structures, with a shared spin–orbit shift and, unless the value is vertical, zero-point energy. A member may never have been made. Each ion has the lowest form that any start reached. Other isomers weren't searched for, and may lie lower. Thresholds of attachment aren't checked against measurements."], "members": [{"member": "e⁻ + NbF2Cl → NbF2⁻ + Cl", "ωB97M-V": 3.32, "PBE0-D3(BJ)": 3.55, "r²SCAN-D4": 3.73, "B2GP-PLYP-D3(BJ)": 3.37, "CCSD(T)": 3.23}, {"member": "e⁻ + NbFCl2 → NbFCl⁻ + Cl", "note": "The methods disagree on the spin of NbFCl⁻: the quintet is lower in PBE0-D3(BJ) and r²SCAN-D4, by up to 0.17 eV. The relaxed NbFCl⁻ is taken as the triplet in every method.", "ωB97M-V": 3.18, "PBE0-D3(BJ)": 3.47, "r²SCAN-D4": 3.67, "B2GP-PLYP-D3(BJ)": 3.27, "CCSD(T)": 3.13}, {"member": "e⁻ + NbCl3 → NbCl2⁻ + Cl", "note": "The methods disagree on the spin of NbCl2⁻: the quintet is lower in PBE0-D3(BJ) and r²SCAN-D4, by up to 0.48 eV. The relaxed NbCl2⁻ is taken as the triplet in every method. The methods disagree on the spin of NbCl2⁻: the singlet is lower in r²SCAN-D4, by up to 0.03 eV. The relaxed NbCl2⁻ is taken as the triplet in every method.", "ωB97M-V": 2.85, "PBE0-D3(BJ)": 3.21, "r²SCAN-D4": 3.46, "B2GP-PLYP-D3(BJ)": 3.0, "CCSD(T)": 2.88}], "agreement": {"margin": 0.05, "all methods": {"on_each_member's_sign": {"agree": 3, "disagree": 0}, "on_each_pair's_order": {"agree": 3, "disagree": 0}}, "PBE0-D3(BJ) against ωB97M-V": {"on_each_member's_sign": {"agree": 3, "disagree": 0}, "on_each_pair's_order": {"agree": 3, "disagree": 0}, "mean_difference": 0.293, "mean_absolute_difference_as_percent_of_the_mean_size": 9.4, "mean_absolute_difference_in_changes_between_members_as_percent_of_their_mean_size": 27.7}, "r²SCAN-D4 against ωB97M-V": {"on_each_member's_sign": {"agree": 3, "disagree": 0}, "on_each_pair's_order": {"agree": 3, "disagree": 0}, "mean_difference": 0.503, "mean_absolute_difference_as_percent_of_the_mean_size": 16.1, "mean_absolute_difference_in_changes_between_members_as_percent_of_their_mean_size": 42.6}, "B2GP-PLYP-D3(BJ) against ωB97M-V": {"on_each_member's_sign": {"agree": 3, "disagree": 0}, "on_each_pair's_order": {"agree": 3, "disagree": 0}, "mean_difference": 0.0967, "mean_absolute_difference_as_percent_of_the_mean_size": 3.1, "mean_absolute_difference_in_changes_between_members_as_percent_of_their_mean_size": 21.3}, "CCSD(T) against ωB97M-V": {"on_each_member's_sign": {"agree": 3, "disagree": 0}, "on_each_pair's_order": {"agree": 3, "disagree": 0}, "mean_difference": -0.0367, "mean_absolute_difference_as_percent_of_the_mean_size": 1.8, "mean_absolute_difference_in_changes_between_members_as_percent_of_their_mean_size": 25.5}}}]}